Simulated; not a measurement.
{"formula": "MgFeAs", "space_group": "P4/nmm", "property": "magnetocrystalline anisotropy and orbital moments", "method": {"name": "r²SCAN with spin–orbit coupling, by second variation with a local stand-in for r²SCAN's exchange–correlation kernel in the spins' response", "program": "dft", "known_error": "On 20 ferromagnetic metals in our tests, given their measured structures and orders, it had the measured easy direction for 15 and the anisotropy constant within a factor of two for 10, but another order can reverse its sign."}, "notes": ["These values belong to the calculated collinear order, which may well not be the real one, and another order would have others.", "Orbital moments are means over a site's atoms, within atomic spheres, in second variation, and positive where parallel to the atom's spin.", "The finest k-mesh has 5,400 points, with 113 empty bands and a smearing of 0.1 eV.", "The anisotropy is for 0 K, and includes the dipolar energy. We haven't tested the orbital moments against measurements.", "The remaining notes are on the crystal's structure and ground state.", "r²SCAN puts the magnetic metals Cr, Fe and Co too low in energy beside many of their compounds, so one that has been made can seem unstable, most of all where that element is among its competing phases.", "In square sheets of Fe in tetrahedra, r²SCAN gives moments that are too large, and often a gap. Real crystals with such sheets are mostly metals, with smaller moments or, as in FeSe and LiFeAs, no magnetic order.", "r²SCAN can give a metal moments that are too large, or that the real one lacks, and can choose the wrong order."], "caution": "Some of these results are doubtful; see the notes after them.", "values": {"anisotropy_constant_MJ_per_m3": -0.45, "anisotropy_energy_meV_per_magnetic_atom": -0.14, "easy_plane_at_right_angles_to": "c", "direction_is_clear_of_the_k_point_error": false, "orbital_moments_μB": {"spins along c": {"Fe": 0.058}, "spins along a": {"Fe": 0.05}}}, "structure": {"origin_choice": 2, "cell": {"a": 3.847, "c": 6.565}, "sites": [["Mg", "2c", 0.25, 0.25, 0.331], ["Fe", "2a", 0.75, 0.25, 0], ["As", "2c", 0.25, 0.25, 0.7417]], "relaxed_in": "r²SCAN", "starting_structure": "a calculated one from the Alexandria database"}, "ground_state": {"method": "r²SCAN", "program": "dft", "energy_above_hull_meV_per_atom": 54, "magnetic_order": "antiferromagnetic"}, "notes_on_the_results": {"notes": ["In the calculated order, spins are parallel out to 6.08 Å, and opposed in all of the Fe–Fe pairs at 6.56 Å and in all at 7.11 Å. The real crystal's pattern can be another.", "Spin–orbit coupling is added to the collinear state by second variation. In r²SCAN the spin moments within atomic spheres are Fe ±2.90, As ±0.07 μB. Without spin–orbit coupling, and on a rough k-mesh, the gap is about 0.1 eV, though the ground state's bands touch or overlap between its points.", "The spins come out lying in the plane at right angles to c. Along c they cost 0.137 meV per magnetic atom more, so K = −0.45 MJ/m³, to within about 0.03 from the k-points and their smearing. In our tests on insulators semilocal functionals have missed by as much as this K, so which direction is easiest is in some doubt.", "In meV per magnetic atom, the energy along a less that along c is made of +0.050 from spin–orbit coupling in second variation and −0.187 from the dipolar fields of every atom's moment, an anion's too (without a sample's shape). Half the change in each element's spin–orbit energy is Mg −0.003, Fe +0.106, As −0.054. That splits what two elements cause together equally between them, and would add up to the first part if second order were exact."]}, "run_times": {"this_property": ["r²SCAN single point with force-theorem magnetic anisotropy, 3 runs (12 atoms, 200 k-points, spin-polarised): from 50 s to 2.4 min (5,400-point k-mesh for the non-self-consistent bands) on 16 vCPUs, summing to 5.0 min.", "pymatgen, Ewald sums of magnetic dipoles: 2 s on 4 vCPUs (AMD EPYC).", "Together these used 80 vCPU-minutes."]}}